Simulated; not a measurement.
{"formula": "CeCuSb2", "space_group": "P4/nmm", "property": "phonon-limited electrical resistivity", "method": {"name": "An attempt at harmonic phonons and their coupling to each spin's electrons by linear response in PBEsol, without spin–orbit coupling, and then at the Boltzmann equation with the spins held as they came out, whose result our own script scales to the converged plasma energies", "program": "dft"}, "notes": ["Magnons and disorder of the spins are left out. They add to the resistivity and mix the two spins' currents, the more so the nearer the ordering temperature is, which isn't calculated here. PBEsol treats the f electrons of Ce as ordinary band electrons, which is wrong where they are nearly localised. Spin–orbit coupling, which mixes the spins, is left out too, and may matter with Ce.", "These numbers are for spins that are held in order, which can itself make directions differ. If the real crystal orders only below 300 K, or not at all, then at 300 K its current isn't polarised, and any disordered moments may scatter more than the phonons do.", "It's in PBEsol since we don't run r²SCAN's linear response on magnets.", "The remaining notes are on the crystal's structure and ground state.", "r²SCAN leaves the 4f electron of trivalent Ce at the Fermi level, which can make an insulator a metal. A partly filled 4f shell has several states in r²SCAN, and a calculation can end in one that is up to 0.1 eV per atom above the lowest.", "r²SCAN can give a metal moments that are too large, or that the real one lacks, and can choose the wrong order."], "caution": "Some of these results are doubtful; see the notes after them.", "structure": {"origin_choice": 2, "cell": {"a": 4.358, "c": 10.228}, "sites": [["Ce", "2c", 0.25, 0.25, 0.2495], ["Cu", "2a", 0.75, 0.25, 0], ["Sb", "2b", 0.75, 0.25, 0.5], ["Sb", "2c", 0.25, 0.25, 0.8511]], "relaxed_in": "r²SCAN", "starting_structure": "a calculated one from the Materials Project"}, "values": {"resistivity_300K_microohm_cm": null}, "measured": ["The measured Néel temperature of its Ce atoms is 6.9 K (quoted by Datta et al., arXiv:2204.11078, 2022)."], "ground_state": {"method": "r²SCAN", "program": "dft", "energy_above_hull_meV_per_atom": 0, "magnetic_order": "antiferromagnetic", "kind_of_order_is_decided_in_this_method": false}, "notes_on_the_results": {"notes": ["No value is given. PBEsol loses or turns 62% of its moments, so the response would be of another state than the ground state's. Either state may be the real one.", "Its moments change by 71% with the smearing and k-points of the linear response, so they are too fragile for it. The run's numbers follow all the same. They may be far off.", "The DFT code relaxed the crystal again in PBEsol, starting from the ground state's magnetic order, where its volume is 7.1% smaller and its cell's proportions change by 6%. The moments within its atoms' spheres are 62% below the ground state's. Linear response gave its harmonic phonons and their coupling to each spin's electrons, on a mesh that stands for a supercell 12 Å wide.", "With the spins held as they came out, the Boltzmann equation gives a perfect crystal 54.3 μΩ cm from phonons at 300 K, as the inverse of its mean conductivity. It is 35.8 along a, 39.4 along b and 518 along c. The mean free path, weighted by the current, is 6.84 nm.", "Carriers, in PBEsol: those of each spin have a plasma energy of 1.23 eV and 0.68 states per eV per atom, with λ = 0.13 and λ_tr = 0.17. λ_tr counts each collision by how much it turns the current.", "The two spins conduct alike along every direction, so the current isn't polarised.", "By Drude's formula, the resistivity is scaled from the plasma energies on the Fermi surface's mesh to the converged ones. On half as many points along each axis of that mesh, it differs by up to 31%. For any spin that carries much of the current, the full mesh's density of states is within 3% of the converged one. The phonons' own mesh wasn't refined. At q = (0, 0, 0.5), q = (0, 0.25, 0), q = (0, 0.25, 0.5), q = (0.5, 0, 0.5), q = (0.5, 0.25, 0) and q = (0.5, 0.25, 0.5) in the reciprocal axes of the cell that is given, where a distortion would double the magnetic cell, the phonons are merely interpolated, so an instability there could be missed.", "The remaining notes are on the crystal's structure and ground state.", "The magnetic order is undecided, since the lowest states are too close to rank with confidence.", "An earlier run with moments ended about 31 meV per atom below the ground state that is given, in a state of the electrons that the final runs didn't find again. So the crystal's energy is probably too high by about that, and the differences between its magnetic orders are in doubt."], "on_the_method": {"known_error": "It leaves out magnons and disorder of the spins, and in our tests it gave 0.24 to 0.79 times the measured resistivities of seven magnets that are ordered at 300 K, and Fe's current a polarisation of 21%, against 77% measured in a film (arXiv:2412.20531), but no crystal in those tests has f electrons among its bands. Those runs had passed the checks that this one failed."}}, "run_times": {"this_property": ["PBEsol single point (16 atoms, 24 k-points, spin-polarised): 11 s on 4 vCPUs (AMD EPYC).", "PBEsol relaxation, 3 runs (16 atoms, spin-polarised): from 30 s (108 k-points, 4 steps) to 58 s (252 k-points, 4 steps) on 16 vCPUs (AMD EPYC), summing to 2.0 min.", "PBEsol DFPT electron–phonon coupling with its ground state and Boltzmann resistivity (16 atoms, 108 k-points, 4-point q-mesh, 2,048-point fine k- and q-mesh, spin-polarised): 4.1 h on 60 vCPUs (Intel Xeon).", "Together these used 244 vCPU-hours."]}}